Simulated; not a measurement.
{"formula": "SmRhBi", "space_group": "Pnma", "property": "Bader charges", "method": {"name": "r²SCAN, with Bader's analysis of the density", "program": "our DFT code", "known_error": "In our tests on ten compounds of lanthanides with 4f in the core, our DFT code's charge on the lanthanide was 0.03 to 0.08 e higher than VASP's, and no other element's differed by more."}, "notes": ["A Bader charge is not an oxidation state: in a salt it's usually smaller, and in an alloy it also counts how the atoms share the space.", "Our own script averages the atoms' charges, and gives any maximum of the density on a bond between two like atoms of a non-metal or metalloid to those atoms.", "Electrons between the atoms, as in an electride, count as an atom's unless the density has a maximum there.", "The values leave out spin–orbit coupling.", "The remaining notes are on the crystal's structure and ground state.", "A real form can lie above another if it is made at high pressure or temperature. DFT can also misrank two forms, as r²SCAN puts rutile above anatase, and hcp Co above bcc.", "Sm is calculated as trivalent, with its 4f electrons held in the core, so their moment and levels are left out. Its PAW file is pslibrary's, regenerated with an added f projector that was set by agreement with VASP.", "The ground state's values with spin–orbit coupling are our DFT code's without it, plus the changes that VASP finds in r²SCAN, since our DFT code can't add it with our PAW files that hold 4f electrons in the core."], "caution": "The crystal's structure or ground state is in some doubt; see the notes after the results.", "structure": {"cell": {"a": 7.37, "b": 4.703, "c": 8.011}, "sites": [["Sm", "4c", 0.0124, 0.25, 0.1995], ["Rh", "4c", 0.2959, 0.25, 0.9196], ["Bi", "4c", 0.1876, 0.25, 0.591]], "relaxed_in": "r²SCAN", "starting_structure": "a calculated one from the Materials Project"}, "values": {"mean_charges_e": {"Sm": 1.52, "Rh": -1.08, "Bi": -0.44}, "mean_basin_volumes_Å3": {"Sm": 19.4, "Rh": 23.5, "Bi": 26.6}}, "ground_state": {"method": "r²SCAN", "program": "our DFT code", "energy_above_hull_meV_per_atom": 18, "magnetic_order_without_4f_moments": "none"}, "notes_on_the_results": {"notes": ["The remaining notes are on the crystal's structure and ground state.", "The crystal lies 18 meV per atom above another structure of this formula, one from our own calculations in space group F-43m."]}, "run_times": {"this_property": ["Our DFT code, r²SCAN single point with Bader charges (12 atoms, 320 k-points): 17 s on 16 vCPUs (AMD EPYC)."]}}